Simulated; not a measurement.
{"material": "amorphous SiO₂/largely crystalline HfO₂ with an oxide layer of 75% La and 25% Dy", "family": "dipole layers between amorphous silica and largely crystalline hafnia", "design": {"dopant": "La", "codopant": "Dy", "share": 25}, "added_cations_1e14_per_cm2": {"Dy": 1.81, "La": 5.44}, "method": "Learned potentials made this structure. NEP89 quenched the two films, and PET-MAD relaxed them, and then, with every mass set to 25 u, melted the middle of the stack at 5000 K, held it at 3200 K for 4.5 ps, cooled it to 1400 K in 9 ps and then to 100 K, and relaxed it. r²SCAN in our DFT code at 500 eV (PAW, Γ point, dipole correction) then relaxed it for up to 12 steps, towards 0.12 eV/Å. Atoms tagged 0 stayed where the potentials put them, and those tagged 2 moved as one body. The undoped stacks' and crystalline oxides' values were calculated beforehand in our DFT code, with the same PAW files. A threshold shift is the vacuum step of a blank, which is the same stack with a layer of HfO₂, less this stack's. The learned potential is poor for open 4f shells, so it melted Y in place of Dy, and only the DFT relaxation tells the two apart. There Dy is trivalent, with its 4f electrons held in the core, so their levels are left out of the gap.", "check_against_measurements": "This method missed its check: for six elements, differences between mean shifts were 0.32 V off, where 0.25 was allowed and predicting no change gives 0.44. That supports a large change's direction, and not its size. The other quantities are unchecked. Measured with Dy alone, in other stacks: about −0.25 V from a 1 nm cap, of which an unknown share reached the interface (Van Elshocht et al., Journal of Vacuum Science and Technology B 27, 209, 2009).", "limits": "There is no silicon channel, gate metal or fixed charge, and the layer was put at the interface by hand. The potentials have no explicit long-range electrostatics. PET-MAD's energies favour large dipoles more than r²SCAN's do, so it probably exaggerates differences between layers. The slab's free faces can set its gap. The melt's height is fixed by an assumed volume for each oxide, which the added thickness mostly repeats.", "note": "This is one small glass. Its step scatters from glass to glass by 0.6 to 1.2 V, depending on the layer, so only the mean of many is a prediction. A state's shares are as our DFT code divides it among the atoms, and another division would give other shares.", "caution": "Some of these results are doubtful; see the notes after them.", "zero_of_the_shifts": "The blank only adds HfO₂ to HfO₂, which should shift nothing, yet its vacuum step lies 0.26 ± 0.05 V from that of the stack with no layer, for an unknown cause. So the zero of these shifts is unsure by about that much, and those from the blank were mostly more negative than the measured ones.", "threshold_shift_of_all_cells_V": {"mean": -0.62, "standard_error": 0.06, "cells": 127, "mean_from_the_stack_with_no_layer": -0.359}, "r2SCAN": {"vacuum_step_hafnia_less_silica_eV": -1.811, "slab_gap_eV": 4.2, "highest_filled_state_shares": {"O": 0.95, "Si": 0.02, "Hf": 0.01, "Dy": 0.0, "La": 0.02}, "lowest_empty_state_shares": {"O": 0.37, "Si": 0.0, "Hf": 0.55, "Dy": 0.0, "La": 0.08}, "threshold_shift_V": 0.184, "largest_force_left_eV_per_angstrom": 0.13, "dopants": {"Dy": {"effective_coordination_number": 6.69, "oxygen_bond_angstrom": 2.327, "share_of_its_oxygens_on_Si": 0.38, "share_of_its_oxygens_on_Hf": 0.69}, "La": {"effective_coordination_number": 5.6, "oxygen_bond_angstrom": 2.438, "share_of_its_oxygens_on_Si": 0.69, "share_of_its_oxygens_on_Hf": 0.41}}, "Si_O_Si_bridges": 37, "oxygens_on_one_Si": 22, "O_O_bonds": 0}, "structure_from_the_learned_potentials": {"cell_angstrom": [10.5, 10.5, 30.0], "elements": "O O O Si O Si Si Si O O O O O O Si O Si Si O O O O O O Si O Si O O Si Si Si O Si O O O Si Si O O O O O O O O Si O O O Si O Si O O O O O O Si O Si O Si O Si O Si O Si O O O O O O O Hf O O O O O O Hf Hf Hf O Hf O Hf O O Hf O O O O O O O O O O Hf O O Hf O O O O Hf O Hf Hf O O O O Hf O Hf O O Hf O O O Hf Hf O O Hf Hf Hf Hf O Hf Hf O O Hf O Dy O O O O La Dy La O O O La O La O O O La La", "tags": "10100011111111100111100011000101010111110011101110101110000000100111000011211211212212221111122212121121122211221111222221211221111121222221222111111111111111111111", "positions_angstrom": [[8.87, 6.857, 12.548], [4.009, 0.845, 6.013], [1.606, 1.863, 12.188], [4.506, 9.771, 6.128], [3.148, 3.468, 6.48], [2.521, 4.906, 7.077], [6.291, 6.119, 9.868], [9.152, 2.941, 9.511], [7.111, 3.05, 13.159], [2.543, 0.214, 14.133], [7.503, 0.726, 11.711], [0.0, 10.345, 12.114], [5.782, 5.945, 11.366], [10.327, 4.956, 13.814], [3.888, 9.871, 13.489], [4.399, 2.02, 8.373], [7.486, 9.611, 6.319], [4.358, 3.884, 9.136], [8.838, 0.993, 15.194], [3.816, 3.694, 10.644], [0.78, 1.722, 16.306], [7.993, 0.663, 6.178], [10.472, 0.589, 6.562], [8.596, 8.468, 5.905], [7.253, 9.767, 11.033], [10.3, 7.684, 10.504], [9.773, 7.464, 6.461], [3.448, 8.718, 5.417], [9.188, 4.302, 8.59], [8.158, 10.197, 15.87], [3.411, 1.947, 7.075], [0.108, 1.37, 11.702], [0.634, 7.739, 5.571], [2.915, 1.559, 13.145], [2.069, 1.305, 7.734], [5.07, 6.674, 13.893], [3.424, 8.511, 12.765], [1.415, 2.976, 17.087], [9.48, 6.314, 13.995], [7.976, 3.047, 10.619], [2.666, 6.396, 6.369], [0.243, 10.16, 8.958], [8.534, 9.365, 10.081], [5.806, 4.699, 9.084], [4.169, 0.667, 12.511], [9.349, 5.873, 6.388], [5.967, 9.858, 10.038], [3.505, 7.066, 13.573], [3.813, 7.916, 17.442], [8.902, 1.745, 8.456], [0.918, 2.608, 18.656], [9.834, 4.478, 7.102], [7.927, 6.382, 10.016], [7.912, 2.245, 12.047], [10.485, 2.31, 10.33], [1.863, 9.152, 7.257], [10.144, 7.732, 8.038], [6.03, 9.548, 5.546], [9.42, 3.087, 6.296], [0.948, 4.583, 7.25], [9.185, 1.55, 6.856], [3.348, 5.159, 8.434], [9.268, 6.483, 10.958], [7.209, 9.273, 7.882], [2.166, 7.961, 6.142], [2.97, 5.841, 12.684], [9.901, 8.78, 9.362], [10.138, 5.145, 10.967], [1.078, 0.036, 7.618], [4.611, 9.432, 7.726], [5.838, 8.989, 8.68], [5.655, 7.423, 9.068], [3.088, 0.462, 20.356], [4.127, 0.442, 17.385], [1.687, 4.258, 24.531], [8.67, 2.33, 19.115], [5.778, 5.945, 18.801], [4.126, 0.749, 24.581], [6.778, 7.806, 13.972], [8.379, 4.439, 20.497], [1.722, 2.512, 22.574], [8.479, 10.052, 19.408], [1.686, 0.758, 24.527], [6.939, 7.753, 24.532], [0.54, 0.802, 20.89], [5.564, 4.253, 23.058], [0.315, 4.255, 23.056], [8.232, 6.002, 24.156], [9.422, 9.644, 16.771], [7.18, 2.732, 20.394], [5.246, 4.769, 16.629], [4.454, 7.472, 19.264], [8.138, 4.153, 16.741], [4.129, 4.251, 24.582], [5.563, 0.751, 23.059], [9.376, 0.754, 24.583], [3.238, 5.663, 19.136], [1.724, 9.503, 22.573], [8.184, 6.149, 18.373], [9.379, 4.253, 24.581], [2.66, 7.272, 14.918], [2.917, 7.873, 20.43], [9.695, 2.506, 22.766], [10.33, 7.429, 14.787], [0.934, 4.237, 20.852], [8.23, 9.501, 24.157], [9.7, 9.506, 22.768], [4.447, 2.501, 22.768], [1.678, 9.524, 20.47], [2.897, 3.655, 17.136], [6.974, 6.004, 22.572], [9.698, 6.004, 22.762], [0.462, 7.772, 20.912], [6.936, 5.787, 16.755], [6.825, 10.426, 16.701], [1.819, 2.377, 20.488], [8.229, 2.503, 24.158], [4.448, 9.5, 22.765], [6.975, 9.498, 22.574], [6.938, 4.255, 24.528], [1.688, 7.752, 24.525], [7.004, 9.38, 20.454], [1.725, 6.0, 22.569], [1.635, 6.137, 20.398], [0.589, 6.147, 18.69], [4.449, 6.001, 22.765], [0.313, 0.757, 23.058], [5.693, 7.653, 20.938], [6.078, 0.819, 20.802], [5.825, 4.276, 20.896], [4.638, 0.986, 19.174], [4.56, 4.17, 18.42], [9.38, 7.752, 24.578], [0.464, 4.257, 16.668], [0.316, 7.752, 23.053], [5.567, 7.751, 23.058], [2.98, 6.0, 24.154], [2.978, 2.503, 24.157], [4.128, 7.75, 24.582], [7.14, 5.985, 20.413], [2.98, 9.5, 24.156], [6.972, 2.502, 22.575], [6.936, 0.752, 24.528], [5.121, 9.353, 16.684], [6.396, 7.692, 16.161], [9.984, 0.787, 18.284], [3.288, 3.015, 13.62], [5.01, 9.473, 14.591], [5.898, 2.623, 18.776], [7.953, 6.136, 14.734], [9.229, 3.206, 15.008], [9.518, 4.327, 18.536], [2.168, 6.091, 16.713], [9.492, 2.198, 12.617], [3.54, 2.771, 19.597], [8.169, 7.708, 20.52], [5.112, 4.355, 12.716], [0.859, 9.595, 18.714], [0.14, 9.646, 14.36], [8.114, 9.175, 14.598], [5.513, 9.341, 18.973], [6.851, 8.737, 12.215], [9.56, 8.032, 18.644], [1.521, 4.382, 11.809]]}, "structure_after_r2SCAN": {"cell_angstrom": [10.5, 10.5, 30.0], "elements": "O O O Si O Si Si Si O O O O O O Si O Si Si O O O O O O Si O Si O O Si Si Si O Si O O O Si Si O O O O O O O O Si O O O Si O Si O O O O O O Si O Si O Si O Si O Si O Si O O O O O O O Hf O O O O O O Hf Hf Hf O Hf O Hf O O Hf O O O O O O O O O O Hf O O Hf O O O O Hf O Hf Hf O O O O Hf O Hf O O Hf O O O Hf Hf O O Hf Hf Hf Hf O Hf Hf O O Hf O Dy O O O O La Dy La O O O La O La O O O La La", "tags": "10100011111111100111100011000101010111110011101110101110000000100111000011211211212212221111122212121121122211221111222221211221111121222221222111111111111111111111", "positions_angstrom": [[8.944, 6.862, 12.427], [4.009, 0.845, 6.013], [1.659, 2.016, 12.114], [4.506, 9.771, 6.128], [3.148, 3.468, 6.48], [2.521, 4.906, 7.077], [6.349, 6.12, 9.834], [9.18, 2.946, 9.492], [7.191, 3.04, 13.135], [2.725, 0.264, 13.855], [7.445, 0.717, 11.692], [0.259, 10.356, 11.978], [5.978, 5.886, 11.373], [10.448, 4.845, 13.468], [4.102, 10.052, 13.115], [4.399, 2.02, 8.373], [7.486, 9.611, 6.319], [4.405, 3.884, 9.112], [9.013, 1.056, 15.44], [3.894, 3.729, 10.63], [1.039, 1.845, 15.755], [7.993, 0.663, 6.178], [10.472, 0.589, 6.562], [8.596, 8.468, 5.905], [7.26, 9.806, 10.925], [10.349, 7.745, 10.486], [9.773, 7.464, 6.461], [3.448, 8.718, 5.417], [9.188, 4.302, 8.59], [8.373, 10.078, 15.572], [3.411, 1.947, 7.075], [0.218, 1.396, 11.618], [0.634, 7.739, 5.571], [3.004, 1.701, 13.005], [2.069, 1.305, 7.734], [5.115, 6.88, 13.719], [3.714, 8.715, 12.286], [1.592, 3.084, 16.596], [9.633, 6.182, 13.784], [8.014, 3.045, 10.604], [2.666, 6.396, 6.369], [0.243, 10.16, 8.958], [8.559, 9.425, 10.019], [5.838, 4.722, 9.031], [4.296, 0.949, 12.265], [9.349, 5.873, 6.388], [5.952, 9.935, 9.975], [3.622, 7.35, 13.223], [3.97, 7.908, 16.951], [8.902, 1.745, 8.456], [1.091, 2.65, 18.15], [9.834, 4.478, 7.102], [7.985, 6.438, 9.892], [7.934, 2.207, 11.998], [10.544, 2.353, 10.267], [1.863, 9.152, 7.257], [10.144, 7.732, 8.038], [6.03, 9.548, 5.546], [9.42, 3.087, 6.296], [0.948, 4.583, 7.25], [9.185, 1.55, 6.856], [3.348, 5.159, 8.434], [9.328, 6.499, 10.818], [7.209, 9.273, 7.882], [2.166, 7.961, 6.142], [3.02, 6.016, 12.557], [9.912, 8.802, 9.335], [10.221, 5.189, 10.78], [1.078, 0.036, 7.618], [4.611, 9.432, 7.726], [5.838, 8.989, 8.68], [5.655, 7.423, 9.068], [3.275, 0.574, 19.893], [4.307, 0.526, 16.91], [1.896, 4.364, 24.056], [8.904, 2.381, 18.767], [5.969, 5.976, 18.309], [4.335, 0.854, 24.106], [7.01, 7.741, 13.69], [8.55, 4.506, 20.123], [1.931, 2.617, 22.1], [8.607, 10.139, 18.903], [1.895, 0.864, 24.053], [7.148, 7.858, 24.057], [0.743, 0.898, 20.462], [5.772, 4.358, 22.583], [0.524, 4.36, 22.581], [8.441, 6.107, 23.681], [9.668, 9.4, 16.336], [7.349, 2.811, 19.931], [5.488, 4.767, 16.107], [4.632, 7.511, 18.783], [8.32, 4.159, 16.573], [4.338, 4.356, 24.107], [5.772, 0.856, 22.584], [9.585, 0.859, 24.109], [3.464, 5.708, 18.748], [1.933, 9.608, 22.099], [8.416, 6.219, 18.072], [9.588, 4.358, 24.107], [2.64, 7.835, 14.435], [3.097, 7.99, 19.906], [9.904, 2.611, 22.291], [10.546, 7.174, 14.659], [1.089, 4.335, 20.341], [8.439, 9.606, 23.682], [9.909, 9.612, 22.293], [4.656, 2.606, 22.294], [1.87, 9.65, 19.989], [3.037, 3.836, 16.643], [7.182, 6.109, 22.098], [9.907, 6.109, 22.288], [0.67, 7.872, 20.443], [7.151, 5.8, 16.46], [7.029, 10.245, 16.402], [1.984, 2.452, 19.99], [8.438, 2.608, 23.684], [4.657, 9.605, 22.291], [7.184, 9.603, 22.1], [7.147, 4.36, 24.054], [1.897, 7.857, 24.05], [7.156, 9.474, 19.971], [1.933, 6.105, 22.095], [1.869, 6.233, 19.923], [0.852, 6.266, 18.206], [4.658, 6.106, 22.291], [0.521, 0.862, 22.584], [5.858, 7.707, 20.458], [6.256, 0.912, 20.34], [6.004, 4.38, 20.444], [4.82, 1.067, 18.696], [4.707, 4.233, 17.893], [9.589, 7.857, 24.103], [0.591, 4.349, 16.261], [0.524, 7.858, 22.579], [5.776, 7.856, 22.584], [3.188, 6.106, 23.679], [3.187, 2.608, 23.682], [4.337, 7.856, 24.107], [7.331, 6.067, 19.963], [3.189, 9.605, 23.681], [7.181, 2.607, 22.101], [7.144, 0.857, 24.054], [5.251, 9.394, 16.248], [6.622, 7.697, 15.79], [10.078, 0.869, 17.648], [3.337, 3.14, 13.568], [5.203, 9.65, 14.221], [6.07, 2.706, 18.307], [8.125, 5.985, 14.507], [9.3, 3.202, 14.782], [9.78, 4.386, 18.25], [2.161, 6.242, 16.128], [9.507, 2.052, 12.537], [3.691, 2.838, 19.057], [8.325, 7.824, 20.155], [5.203, 4.428, 12.858], [1.028, 9.779, 18.252], [0.563, 9.413, 14.095], [8.326, 9.245, 14.18], [5.618, 9.406, 18.539], [6.882, 8.671, 11.983], [9.775, 8.104, 18.339], [1.681, 4.478, 11.539]]}, "notes_on_the_results": {"known_limit": "Where our DFT code holds a lanthanide's 4f shell in the core, it uses pslibrary's PAW files with an added f projector. That projector was set by agreement with VASP, so a repeat in VASP isn't wholly independent. "}, "run_times": ["melt and quench of 2 cells with the learned potential PET-MAD, 64 runs (164 atoms): 2,838 to 6,521 s each on 4 vCPUs (AMD EPYC, Intel Xeon).", "r²SCAN relaxation in our DFT code, 127 runs (164 atoms): 148 to 838 s each on 16 vCPUs (AMD EPYC, Intel Xeon).", "HSE06 single point in our DFT code, 4 runs (164 atoms): 502 to 893 s each on 16 vCPUs (AMD EPYC, Intel Xeon)."]}